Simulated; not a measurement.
{"formula": "Sr2GaSnTe5", "space_group": "Cmc2_1", "property": "Bader charges", "method": {"name": "r²SCAN+rVV10, with Bader's analysis of the density", "program": "our DFT code", "known_error": "In our tests on over 100 crystals, our DFT code's and VASP's mean charges of an element differed by 0.01 e in the median, and by about 0.3 e at most, in perchlorates, where our DFT code's match a calculation with all the electrons."}, "notes": ["Sites are numbered by element in the order of the structure's list, and are given only where an element's atoms differ by 0.05 e or more.", "A Bader charge is not an oxidation state: in a salt it's usually smaller, and in an alloy it also counts how the atoms share the space.", "Our own script averages the atoms' charges, and gives any maximum of the density on a bond between two like atoms of a non-metal or metalloid to those atoms.", "Electrons between the atoms, as in an electride, count as an atom's unless the density has a maximum there.", "The values leave out spin–orbit coupling."], "structure": {"cell": {"a": 4.325, "b": 20.32, "c": 13.414}, "sites": [["Sr", "4a", 0, 0.1103, 0], ["Sr", "4a", 0, 0.1216, 0.3711], ["Ga", "4a", 0, 0.4349, 0.236], ["Sn", "4a", 0, 0.219, 0.6528], ["Te", "4a", 0, 0.0462, 0.6235], ["Te", "4a", 0, 0.278, 0.9974], ["Te", "4a", 0, 0.3131, 0.3129], ["Te", "4a", 0, 0.359, 0.6822], ["Te", "4a", 0, 0.499, 0.4028]], "relaxed_in": "r²SCAN+rVV10", "starting_structure": "a calculated one from the Alexandria database"}, "values": {"mean_charges_e": {"Sr": 1.48, "Ga": 0.67, "Sn": 0.78, "Te": -0.88}, "charges_of_unlike_sites_e": {"Te1": -0.68, "Te2": -0.87, "Te3": -0.73, "Te4": -1.1, "Te5": -1.04}, "mean_basin_volumes_Å3": {"Sr": 20.6, "Ga": 17.7, "Sn": 23.7, "Te": 42.4}}, "ground_state": {"method": "r²SCAN+rVV10", "program": "our DFT code", "energy_above_hull_meV_per_atom": 38, "magnetic_order": "none"}, "run_times": {"this_property": ["Our DFT code, r²SCAN+rVV10 single point with Bader charges (18 atoms, 160 k-points): 79 s on 16 vCPUs (Intel Xeon)."]}}